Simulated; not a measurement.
{"formula": "HfMoP", "space_group": "P-62m", "property": "electric field gradients and quadrupole couplings", "method": {"name": "r²SCAN", "program": "dft", "known_error": "In our tests on 74 crystals, 83 quadrupole couplings of various elements lay typically 10% from the measured ones, and within 25% four times in five, though small ones can be far off."}, "notes": ["The gradients are for atoms at rest. Vzz is the tensor's principal value of largest size. A coupling is the size of eQVzz/h, for the isotope's tabulated quadrupole moment Q (Stone, IAEA, INDC(NDS)-0833, 2021). A site's number counts its element's sites in the structure's order.", "Spin–orbit coupling is left out, which can move the gradients at and beside Hf. In our tests it moved some heavy elements' by next to nothing, and Bi's in Bi₂Se₃ by over half."], "caution": "Some of these results are doubtful; see the notes after them.", "structure": {"cell": {"a": 6.903, "c": 3.405}, "sites": [["Hf", "3f", 0.4027, 0, 0], ["Mo", "3g", 0.7471, 0, 0.5], ["P", "1a", 0, 0, 0], ["P", "2d", "1/3", "2/3", 0.5]], "relaxed_in": "r²SCAN", "starting_structure": "a calculated one from the Materials Project"}, "values": {"sites": {"Hf": {"Vzz_1e21_V_per_m2": 13.2, "asymmetry": 0.79, "Vzz_axis": "at right angles to c", "isotope": "177Hf", "quadrupole_coupling_size_MHz": 1079, "highest_NQR_line_MHz": 216}, "Mo": {"Vzz_1e21_V_per_m2": 4.05, "asymmetry": 0.33, "isotope": "95Mo", "quadrupole_coupling_size_MHz": 2.15, "highest_NQR_line_MHz": 0.633}, "P1": {"Vzz_1e21_V_per_m2": -1.11, "asymmetry": 0.0}, "P2": {"Vzz_1e21_V_per_m2": -2.0, "asymmetry": 0.0}}}, "ground_state": {"method": "r²SCAN", "program": "dft", "energy_above_hull_meV_per_atom": 0, "magnetic_order": "none"}, "notes_on_the_results": {"notes": ["At Mo, P1 and P2, a coarser mesh of k-points may change the gradient by up to a quarter, or by 0.04 × 10²¹ V/m² where it is small."]}, "run_times": {"this_property": ["r²SCAN single point with electric field gradients (9 atoms, 3,456 k-points): 11 s on 16 vCPUs (AMD EPYC).", "r²SCAN single point with electric field gradients (9 atoms, 1,539 k-points): 30 s on 4 vCPUs (AMD EPYC).", "Together these used 4.9 vCPU-minutes."]}}